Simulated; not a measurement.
{"formula": "VOBr", "space_group": "Pmmn", "property": "electric field gradients and quadrupole couplings", "method": {"name": "r²SCAN+U+rVV10 (U = 1 eV on V)", "program": "dft", "known_error": "In our tests on 74 crystals, none a known magnet or with a U, 83 quadrupole couplings lay typically 10% from the measured ones, but small ones can be far off, and in four salts with nearly degenerate d orbitals Fe's Mössbauer splittings were mostly 1.6 to 3 times too large."}, "notes": ["The gradients are for atoms at rest. Vzz is the tensor's principal value of largest size. A coupling is the size of eQVzz/h, for the isotope's tabulated quadrupole moment Q (Stone, IAEA, INDC(NDS)-0833, 2021).", "The gradients are those of the magnetic state, whose order, uneven filling of the orbitals or slight distortion can give a site a gradient or an asymmetry that the structure's symmetry forbids. Where it makes a site's atoms differ, the largest is given. An NQR line leaves out the hyperfine field of that order, which would split it.", "The remaining notes are on the crystal's structure and ground state.", "In our tests on oxides, the gap in r²SCAN with a U missed measured ones by 0.5 eV on average, and was about as often too wide as too narrow.", "r²SCAN+U+rVV10 can choose the wrong magnetic order, or give one to a crystal that really has none."], "caution": "Some of these results are doubtful; see the notes after them.", "values": {"sites": {"V": {"Vzz_1e21_V_per_m2": 5.35, "asymmetry": 0.96, "isotope": "51V", "quadrupole_coupling_size_MHz": 6.72, "highest_NQR_line_MHz": 1.3}, "O": {"Vzz_1e21_V_per_m2": 1.86, "asymmetry": 0.14, "isotope": "17O", "quadrupole_coupling_size_MHz": 1.15, "highest_NQR_line_MHz": 0.345}, "Br": {"Vzz_1e21_V_per_m2": -13.1, "asymmetry": 0.18, "Vzz_axis": "along b", "isotope": "79Br", "quadrupole_coupling_size_MHz": 97.4, "highest_NQR_line_MHz": 49.0}}}, "structure": {"origin_choice": 2, "cell": {"a": 3.418, "b": 3.759, "c": 8.42}, "sites": [["V", "2a", 0.25, 0.25, 0.1069], ["O", "2b", 0.25, 0.75, 0.0401], ["Br", "2b", 0.25, 0.75, 0.6731]], "relaxed_in": "r²SCAN+U+rVV10 (U = 1 eV on V)", "starting_structure": "a measured one from the Crystallography Open Database"}, "ground_state": {"method": "r²SCAN+U+rVV10", "program": "dft", "energy_above_hull_meV_per_atom": 0, "magnetic_order": "antiferromagnetic"}, "notes_on_the_results": {"notes": ["By Löwdin's projections, Br's p orbital along the axis of Vzz holds 1.89 electrons, and the two across it 1.76 each on average. These counts move charge from anions to cations, so they compare only between sites with like neighbours, and to about 0.03 electron. In our tests an imbalance of under 0.2 electron followed the gradient poorly.", "Where the asymmetry is near 1, Vzz's sign and axis say little.", "The remaining notes are on the crystal's structure and ground state.", "In its magnetic order, a distortion strains the crystal by up to 0.4%, which is averaged out in the structure that is given.", "The electrons with a U may settle in several states, and this is the lowest that a search found in this cell."]}, "run_times": {"this_property": ["r²SCAN+U+rVV10 single point with electric field gradients (12 atoms, 192 k-points, spin-polarised): 16 s on 16 vCPUs (AMD EPYC).", "r²SCAN+U+rVV10 single point (12 atoms, 192 k-points, spin-polarised): 28 s on 16 vCPUs (AMD EPYC).", "Together these used 12 vCPU-minutes."]}}